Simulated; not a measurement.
{"formula": "CoZn8", "space_group": "I4/mmm", "property": "magnetic moments under pressure", "method": {"name": "r²SCAN, from cells of slightly less and more volume with the shape and atoms relaxed, at 0 K", "program": "dft", "known_error": "In our tests of r²SCAN on three strongly magnetic metals, the net moment's fall with pressure was within 12% of the measured one in two of them, but three times too small in YFe₂, and in 29 crystals whose d ln m/d ln V was 1 or more, another meta-GGA found no magnetic order in half, and typically differed by a factor of two in the rest."}, "notes": ["The remaining notes are on the crystal's structure and ground state.", "r²SCAN puts the magnetic metals Cr, Fe and Co too low in energy beside many of their compounds, so one that has been made can seem unstable, most of all where that element is among its competing phases.", "r²SCAN can give a metal moments that are too large, or that the real one lacks, and can choose the wrong order."], "structure": {"cell": {"a": 8.25, "c": 3.548}, "sites": [["Co", "2a", 0, 0, 0], ["Zn", "8h", 0.3381, 0.3381, 0], ["Zn", "8i", 0.331, 0, 0]], "relaxed_in": "r²SCAN", "starting_structure": "a calculated one from the Alexandria database"}, "values": {"log_moment_slope_with_log_volume": 2.01, "hydrostatic_bulk_modulus_GPa": 104}, "ground_state": {"method": "r²SCAN", "program": "dft", "energy_above_hull_meV_per_atom": 79, "magnetic_order": "antiferromagnetic"}, "notes_on_the_results": {"notes": ["With 2% less and more volume (steps of 0.02 in ln V), and the shape and atoms relaxed, in the same magnetic order, the pressure changes by +2.20 and −1.96 GPa, which is a bulk modulus of 104 GPa. Each 1% of volume changes a by 0.43% and c by 0.14%.", "The integral of the spin density's size, which is 0.18 μB per atom, changes by −4.06% when squeezed and by +3.99% when stretched, so d ln m/d ln V is 2.01."]}, "run_times": {"this_property": ["r²SCAN relaxation in a fixed cell, 8 runs (18 atoms, 450 k-points, spin-polarised): from 28 s (1 step) to 1.9 min (3 steps) on 16 vCPUs, summing to 7.8 min."]}}